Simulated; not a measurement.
{"formula": "C19H7BF10O", "space_group": "P-1", "property": "relaxed structure and formation energy", "method": {"name": "r²SCAN+rVV10", "program": "dft", "known_error": "On molecular and organic crystals with hydrogen in our tests, none with a Hubbard U, it put 14 formation energies 0.1 eV per atom below their measured enthalpies, and made volumes 5% too small, on average. Its competing phases and elements may have used any of our builds. Put on one zero, their energies agreed within 0.13 meV per atom in nine of ten, but about one magnetic run in fifty ended in another state."}, "notes": ["The hull is built from a list of measured and predicted phases of these elements, in the same method. Most of those were relaxed by a learned potential and then loosely by DFT, which in a few left the potential's cell as it was.", "The cohesive energy is relative to free atoms, and not to free molecules.", "An organic compound can lie far above the hull and still keep, since its bonds change only over high barriers.", "The groups are judged by their atoms' distances, and leave out bonds to metals.", "A label such as C1 counts that element's sites, in the structure's order.", "The formation energy is relative to graphite, H₂ molecules, α-rhombohedral B, O₂ molecules and F₂ molecules.", "Our list of phases has no other structure of this formula, so none was compared.", "In a crystal of molecules, the gap in r²SCAN+rVV10 was typically 35 to 45% narrower than by G₀W₀ in our tests."], "structure": {"cell": {"a": 7.368, "b": 10.878, "c": 11.15, "alpha": 118.62, "beta": 90.37, "gamma": 94.42}, "sites": [["C", "2i", 0.0193, 0.2962, 0.3565], ["C", "2i", 0.0253, 0.2889, 0.4775], ["C", "2i", 0.0507, 0.8309, 0.5196], ["C", "2i", 0.0559, 0.807, 0.8932], ["C", "2i", 0.0605, 0.8168, 0.7635], ["C", "2i", 0.0844, 0.5905, 0.1536], ["C", "2i", 0.085, 0.7031, 0.1277], ["C", "2i", 0.1321, 0.9431, 0.6386], ["C", "2i", 0.1364, 0.9364, 0.7602], ["C", "2i", 0.2442, 0.7736, 0.1168], ["C", "2i", 0.2481, 0.5396, 0.162], ["C", "2i", 0.3575, 0.0506, 0.2175], ["C", "2i", 0.3758, 0.0767, 0.3524], ["C", "2i", 0.4051, 0.7216, 0.1305], ["C", "2i", 0.4098, 0.6048, 0.149], ["C", "2i", 0.4361, 0.1572, 0.1934], ["C", "2i", 0.4604, 0.6982, 0.5725], ["C", "2i", 0.4626, 0.1995, 0.4564], ["C", "2i", 0.4726, 0.7199, 0.7055], ["H", "2i", 0.0467, 0.8372, 0.4255], ["H", "2i", 0.0836, 0.1868, 0.0729], ["H", "2i", 0.0781, 0.3902, 0.3553], ["H", "2i", 0.0897, 0.3769, 0.5695], ["H", "2i", 0.1007, 0.7066, 0.8761], ["H", "2i", 0.1935, 0.0362, 0.6371], ["H", "2i", 0.2007, 0.0233, 0.8525], ["B", "2i", 0.2498, 0.9127, 0.104], ["O", "2i", 0.1663, 0.9206, 0.0008], ["F", "2i", 0.0717, 0.469, 0.8292], ["F", "2i", 0.0775, 0.2547, 0.8832], ["F", "2i", 0.2502, 0.4297, 0.1836], ["F", "2i", 0.3049, 0.9834, 0.3892], ["F", "2i", 0.3745, 0.5806, 0.4737], ["F", "2i", 0.3933, 0.6239, 0.735], ["F", "2i", 0.4299, 0.1423, 0.067], ["F", "2i", 0.4324, 0.4424, 0.842], ["F", "2i", 0.4341, 0.2143, 0.8725], ["F", "2i", 0.4711, 0.2191, 0.5838]], "relaxed_in": "r²SCAN+rVV10", "before_relaxation": {"source": "a measured one from the Crystallography Open Database", "space_group": "P-1", "cell": {"a": 7.564, "b": 11.144, "c": 11.352, "alpha": 117.03, "beta": 93.83, "gamma": 95.05}, "sites": [["C", "2i", 0.024, 0.2944, 0.35], ["C", "2i", 0.0297, 0.2885, 0.4696], ["C", "2i", 0.0468, 0.8265, 0.5265], ["C", "2i", 0.0557, 0.8058, 0.8949], ["C", "2i", 0.0585, 0.8164, 0.7673], ["C", "2i", 0.0925, 0.5977, 0.1559], ["C", "2i", 0.0922, 0.7101, 0.1347], ["C", "2i", 0.1293, 0.9359, 0.6418], ["C", "2i", 0.1352, 0.9313, 0.7625], ["C", "2i", 0.2465, 0.7777, 0.1216], ["C", "2i", 0.2504, 0.5465, 0.1604], ["C", "2i", 0.3575, 0.0506, 0.2203], ["C", "2i", 0.3755, 0.0782, 0.3531], ["C", "2i", 0.4019, 0.7241, 0.1297], ["C", "2i", 0.4067, 0.6093, 0.1464], ["C", "2i", 0.4366, 0.1539, 0.1969], ["C", "2i", 0.4605, 0.7034, 0.5741], ["C", "2i", 0.4627, 0.1982, 0.4543], ["C", "2i", 0.4726, 0.7256, 0.7043], ["H", "2i", 0.0426, 0.8301, 0.4453], ["H", "2i", 0.0676, 0.1974, 0.0839], ["H", "2i", 0.0759, 0.3731, 0.348], ["H", "2i", 0.0858, 0.3632, 0.5484], ["H", "2i", 0.0996, 0.7214, 0.8831], ["H", "2i", 0.1819, 0.014, 0.639], ["H", "2i", 0.1914, 0.0064, 0.841], ["B", "2i", 0.2501, 0.9138, 0.1072], ["O", "2i", 0.1652, 0.9199, 0.0037], ["F", "2i", 0.0597, 0.4622, 0.8278], ["F", "2i", 0.0656, 0.2447, 0.8711], ["F", "2i", 0.2522, 0.4363, 0.1789], ["F", "2i", 0.3023, 0.9866, 0.3886], ["F", "2i", 0.374, 0.5869, 0.4766], ["F", "2i", 0.3948, 0.6314, 0.7334], ["F", "2i", 0.4302, 0.1377, 0.0717], ["F", "2i", 0.4396, 0.4396, 0.8489], ["F", "2i", 0.4408, 0.2142, 0.8775], ["F", "2i", 0.4712, 0.2193, 0.5808]]}}, "values": {"formation_energy_eV_per_atom": -0.573, "energy_above_hull_meV_per_atom": 428, "cohesive_energy_eV_per_atom": 5.33, "band_gap_eV": 3.48, "gap_is_direct": true, "least_direct_gap_eV": 3.48, "density_g_per_cm3": 1.92, "volume_Å3_per_atom": 10.28, "magnetic_order": "none", "covalent_groups_of_non_metals_per_formula_unit": {"C19H7BF10O": 1}, "dimensions_of_bonding": 0, "is_polar": false, "nearest_neighbours_Å": {"C–H": 1.08, "C–F": 1.33, "B–O": 1.34, "C–C": 1.38}, "neighbours": {"C1, C2, C3, C8 and C9": "1 H at 1.08 to 1.09 Å and 2 C at 1.39 to 1.40 Å (C–C–C 120°)", "C4": "2 H at 1.09 Å (108° apart), 1 O at 1.43 Å and 1 C at 1.50 Å (O–C–C 111°)", "C5": "3 C (1 at 1.39, 1 at 1.40 and 1 at 1.50 Å)", "C6, C7, C11, C13, C14, C15, C16, C17, C18 and C19": "1 F at 1.33 to 1.34 Å and 2 C at 1.38 to 1.40 Å", "C10 and C12": "2 C at 1.39 to 1.40 Å (115° apart) and 1 B at 1.57 to 1.58 Å", "H1, H2, H3, H4, H5, H6 and H7": "1 C at 1.08 to 1.09 Å", "B": "1 O at 1.34 Å and 2 C at 1.57 and 1.58 Å", "O": "1 B at 1.34 Å and 1 C at 1.43 Å (B–O–C 124°)", "F1, F2, F3, F4, F5, F6, F7, F8, F9 and F10": "1 C at 1.33 to 1.34 Å"}, "lowest_mixture_of_other_formulas": [{"formula": "C", "share_of_atoms": 0.487}, {"formula": "(H3O)BF4", "space_group": "P-1", "share_of_atoms": 0.237, "formation_energy_eV_per_atom": -2.172, "structure_is_from": "the Materials Project"}, {"formula": "HF", "space_group": "Cmc2_1", "share_of_atoms": 0.21, "formation_energy_eV_per_atom": -1.678, "structure_is_from": "our own calculations"}, {"formula": "CF4", "space_group": "C2/c", "share_of_atoms": 0.066, "formation_energy_eV_per_atom": -2.036, "structure_is_from": "the Materials Project"}], "energy_above_that_mixture_meV_per_atom": 428}, "measured": ["Measured at 223 K: a = 7.564 Å, b = 11.144 Å, c = 11.352 Å, α = 117.03°, β = 93.83° and γ = 95.05° (Dalton transactions, 2014; COD 7030997). The relaxed volume is 7.3% smaller. In the measured cell, the relaxed fractional coordinates put every atom but H within 0.15 Å of its measured place, and every H within 0.28 Å. A measured place of H is often rough, above all where it was found with X-rays, which hardly see H and put it too near the atom that it is bonded to."], "notes_on_the_results": {"notes": ["DFT reaches this structure both by itself and after a learned potential has taken the relaxation's first steps. No distortion of lower symmetry was looked for, except any that an order of spins or orbitals brings, so the crystal may be unstable against one.", "Its volume ends 7% smaller than in the measured structure from which it began. The calculation leaves out thermal and zero-point expansion.", "The strongest bonds, judged by their lengths, form separate C₁₉H₇BOF₁₀ groups, and the shortest contact between those is H–F at 2.37 Å. Between atoms other than H it is F–F at 2.64 Å.", "No moments survive from a start with parallel spins.", "The band gap is direct, at the zone-boundary point k = (0, 0, 0.5). The valence bands are as high at the zone-boundary point k = (0, 0.5, −0.5), to within 0.01 eV. The conduction bands are as low at a point near k = (−0.11, 0.27, 0.19), to within 0.01 eV. Here k is in the reciprocal axes of the conventional cell."]}, "run_times": {"relaxation_and_ground_state": ["The learned potential PET-MAD, first guess at the structure, which DFT may not use (76 atoms): 39 s on 4 vCPUs (AMD EPYC).", "r²SCAN+rVV10 single point, 2 runs (76 atoms, 12 k-points, spin-polarised): 20 to 22 s each on 16 vCPUs (Intel Xeon).", "r²SCAN+rVV10 relaxation, 5 runs (76 atoms): from 13 s (12 k-points, 2 steps) to 63 s (12 k-points, 15 steps) on 16 vCPUs (Intel Xeon), summing to 2.8 min.", "r²SCAN+rVV10 single point with band energies, 2 runs (76 atoms, 12 k-points): 30 s (bands at 29 k-points) and 47 s (bands at 66 k-points) on 16 vCPUs (Intel Xeon).", "Together these used 79 vCPU-minutes."]}}